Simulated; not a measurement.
{"material": "amorphous Ge₂₆Se₆₅Te₉", "family": "selector and phase-change alloys", "design": {"base": "Se", "second": "Te", "second_percent": 9, "third": "Ge", "third_percent": 26, "fourth": null, "fourth_percent": 0}, "nominal_atomic_percent": {"Ge": 26.0, "Se": 65.0, "Te": 9.0}, "method": "One cell of this glass, which learned potentials quenched from the melt and DFT then relaxed. One cell's values scatter about the glass's. The melts were cooled under a load, which was chosen to bring six trial glasses near their measured densities. So fast a quench leaves more disorder than a real glass has, and the composition may really crystallise or unmix. VASP then calculated the cells in r²SCAN+rVV10 at one k-point, without spin. A cell counts as relaxed if no force is over 0.15 eV/Å. A learned potential proposes how the ions follow a strain or a field, and directions in which it slides are pinned. That can leave one cell's modulus a fifth too high. The moduli are Voigt's averages, an upper bound. Neighbours are counted within 0.4 Å of the sum of their covalent radii but not across four-membered rings, and their means are over the atoms. The mean bond length averages each kind of bond's median. The formation energy is from the elements' crystals and molecules, whose runs had their own cutoff and k-meshes, with no correction. The electrons' responses are plain r²SCAN's. The spectrum is of independent electrons on a finer mesh, with the empty bands raised by HSE06's shift. Tauc's line is fitted where α is 100,000 to 400,000 per cm. The index is at 1550 nm, from that spectrum alone. The index leaves out the defects' absorption, below the Tauc gap or under 0.25 eV in r²SCAN. A nearly gapless cell's index can be a fifth from the others'.", "check_against_measurements": {"summary": "Against measurements on chalcogenide films and glasses, this method's mean error, and its root-mean-square error in a change, were: density 3% low and 4% (32 cases, and 1 with no value); Young's modulus 14% low and 20% (32 cases); index 7% high and 11% (18 cases); dielectric constant κ 4% high and 24% (8 cases, and 2 with no value); Tauc gap 22% low and 29% (27 cases). Over amorphous materials of all sorts, they were 1% high and 2% for 50 bond lengths, and 1% high and 13% for 53 coordination numbers. Between like materials the Tauc gap did no better than predicting no change. There were too few cases to judge dielectric constant κ. No formation energy or thermal conductivity was compared.", "properties": {"density": {"bar": "met", "least_change_taken_as_resolved": "10%"}, "Young's modulus": {"bar": "missed, with an error in a change of 20%, against a bar of 13% and 44% for predicting no change", "least_change_taken_as_resolved": "22%"}, "refractive index": {"bar": "missed, with an error in a change of 11%, against a bar of 3.5% and 22% for predicting no change", "least_change_taken_as_resolved": "13%"}, "mean bond length": {"bar": "missed, with an error in a change of 2.7% among films, against a bar of 2% and 22% for predicting no change", "least_change_taken_as_resolved": "4%"}, "mean coordination number": {"bar": "missed, with an error in a change of 13% (15% among films), against a bar of 10% and 69% for predicting no change", "least_change_taken_as_resolved": "17%"}}, "failed": {"Tauc gap, between like materials": "an error in a change of 29%, against a bar of 9% and 24% for predicting no change"}}, "atoms_in_the_cell": {"Ge": 26, "Se": 65, "Te": 9}, "density_g_per_cm3": 4.293, "youngs_modulus_gpa": 13.967, "mean_coordination": 2.52, "mean_bond_length_angstrom": 2.403, "formation_energy_ev_per_atom": -0.16, "bulk_modulus_gpa": 11.236, "shear_modulus_gpa": 5.402, "failures": [], "structure_from_the_learned_potential": {"cubic_cell_side_angstrom": 14.654, "positions_angstrom": {"Ge": [[0.407, 14.028, 9.939], [12.388, 7.333, 6.525], [4.149, 13.861, 10.27], [2.138, 1.09, 3.641], [8.939, 13.236, 9.141], [1.464, 4.696, 3.686], [8.483, 1.334, 14.63], [5.537, 8.845, 6.977], [5.392, 1.868, 7.872], [3.249, 10.549, 4.592], [5.796, 8.326, 10.525], [5.167, 5.512, 8.425], [2.459, 9.012, 1.329], [8.301, 3.873, 8.023], [0.325, 8.217, 4.119], [10.06, 6.957, 14.582], [12.049, 13.326, 9.478], [13.377, 2.183, 2.896], [2.314, 1.885, 11.519], [13.718, 7.837, 9.893], [7.933, 12.299, 0.955], [9.306, 4.416, 13.003], [0.396, 5.021, 11.692], [10.814, 4.935, 5.791], [4.338, 9.524, 12.937], [13.071, 7.849, 12.78]], "Se": [[10.024, 7.037, 6.654], [10.944, 4.898, 3.419], [3.721, 12.603, 3.483], [7.596, 13.641, 11.102], [3.776, 3.59, 8.239], [5.775, 12.203, 10.782], [2.157, 12.634, 10.719], [7.227, 2.221, 9.339], [3.982, 8.81, 3.172], [3.848, 7.311, 7.627], [9.244, 12.934, 2.837], [13.466, 12.641, 4.616], [13.018, 5.054, 6.676], [3.368, 5.158, 2.321], [12.887, 1.826, 5.181], [6.772, 8.256, 5.022], [7.399, 3.3, 13.882], [6.37, 10.66, 1.715], [8.69, 6.661, 12.645], [8.003, 0.187, 5.995], [1.178, 1.559, 9.454], [0.939, 10.297, 5.081], [1.801, 2.866, 5.165], [3.981, 11.68, 13.88], [10.562, 11.48, 9.461], [4.548, 1.116, 11.626], [4.267, 14.438, 8.0], [7.675, 12.799, 7.117], [2.61, 4.172, 12.023], [10.842, 13.404, 14.169], [3.66, 7.761, 14.371], [6.872, 5.31, 6.812], [4.333, 10.85, 6.709], [9.391, 11.612, 13.845], [11.689, 8.704, 14.498], [14.282, 9.481, 11.519], [13.442, 3.256, 11.807], [10.472, 0.377, 8.954], [6.069, 1.472, 5.607], [11.802, 6.966, 10.98], [11.049, 4.805, 14.596], [7.111, 9.162, 8.725], [6.665, 9.248, 12.543], [12.63, 8.166, 4.318], [13.408, 8.979, 7.863], [8.756, 7.506, 1.872], [3.568, 9.139, 10.714], [0.355, 0.628, 2.132], [5.892, 5.941, 10.649], [13.26, 13.816, 11.471], [0.406, 7.929, 1.783], [4.14, 1.315, 2.4], [10.059, 3.339, 11.007], [1.468, 6.481, 5.263], [9.643, 2.956, 6.304], [1.282, 0.641, 13.272], [0.657, 6.109, 9.602], [0.047, 6.343, 13.631], [2.559, 13.921, 5.09], [9.758, 5.092, 9.451], [10.03, 0.622, 12.946], [14.067, 4.45, 2.487], [9.561, 1.563, 2.11], [13.927, 13.204, 8.013], [11.784, 1.644, 1.161]], "Te": [[8.498, 5.191, 2.867], [11.606, 14.298, 5.091], [14.404, 2.537, 14.037], [1.691, 11.232, 0.253], [3.341, 3.117, 0.812], [12.927, 11.733, 2.294], [10.463, 10.701, 3.155], [7.386, 10.606, 4.114], [6.514, 14.333, 0.217]]}}, "structure_relaxed_by_dft": {"cubic_cell_side_angstrom": 14.674, "positions_angstrom": {"Ge": [[0.421, 14.076, 9.977], [12.429, 7.293, 6.525], [4.166, 13.907, 10.315], [2.091, 1.048, 3.646], [8.932, 13.32, 9.157], [1.415, 4.665, 3.682], [8.496, 1.339, 14.674], [5.55, 8.883, 6.973], [5.373, 1.948, 7.885], [3.265, 10.577, 4.597], [5.819, 8.344, 10.53], [5.138, 5.563, 8.419], [2.499, 9.038, 1.38], [8.281, 3.918, 8.022], [0.367, 8.195, 4.149], [10.121, 6.989, 14.589], [12.055, 13.404, 9.524], [13.348, 2.164, 2.919], [2.358, 1.888, 11.576], [13.796, 7.822, 9.904], [7.885, 12.32, 0.967], [9.328, 4.428, 13.007], [0.408, 4.996, 11.701], [10.809, 4.916, 5.747], [4.337, 9.545, 12.966], [13.142, 7.837, 12.797]], "Se": [[10.051, 7.022, 6.627], [10.914, 4.86, 3.372], [3.736, 12.643, 3.506], [7.59, 13.727, 11.121], [3.728, 3.656, 8.277], [5.795, 12.254, 10.824], [2.174, 12.652, 10.705], [7.217, 2.277, 9.357], [4.017, 8.808, 3.227], [3.829, 7.406, 7.688], [9.317, 12.898, 2.789], [13.453, 12.625, 4.682], [13.025, 4.997, 6.651], [3.327, 5.122, 2.336], [12.872, 1.806, 5.21], [6.833, 8.259, 5.046], [7.419, 3.306, 13.89], [6.267, 10.764, 1.771], [8.74, 6.68, 12.648], [7.998, 0.196, 6.014], [1.241, 1.576, 9.498], [0.979, 10.262, 5.153], [1.743, 2.836, 5.17], [3.993, 11.709, 13.908], [10.538, 11.573, 9.568], [4.592, 1.116, 11.696], [4.33, 14.507, 8.05], [7.711, 12.822, 7.125], [2.624, 4.176, 12.087], [10.785, 13.31, 14.09], [3.647, 7.79, 14.405], [6.824, 5.324, 6.785], [4.432, 10.926, 6.651], [9.221, 11.617, 13.773], [11.773, 8.725, 14.506], [14.375, 9.468, 11.537], [13.439, 3.263, 11.737], [10.487, 0.43, 8.954], [6.028, 1.432, 5.619], [11.879, 6.949, 10.991], [11.073, 4.815, 14.613], [7.125, 9.203, 8.732], [6.663, 9.229, 12.58], [12.687, 8.175, 4.336], [13.451, 8.945, 7.864], [8.882, 7.611, 1.879], [3.582, 9.127, 10.733], [0.285, 0.578, 2.161], [5.935, 5.955, 10.625], [13.291, 13.872, 11.515], [0.435, 7.963, 1.805], [4.09, 1.296, 2.401], [10.024, 3.308, 11.011], [1.487, 6.44, 5.278], [9.568, 2.985, 6.263], [1.3, 0.627, 13.287], [0.727, 6.098, 9.607], [0.053, 6.295, 13.665], [2.572, 13.934, 5.134], [9.819, 5.055, 9.438], [10.034, 0.62, 12.987], [14.072, 4.42, 2.442], [9.551, 1.562, 2.141], [13.936, 13.309, 8.044], [11.769, 1.548, 1.203]], "Te": [[8.482, 5.306, 2.826], [11.599, 14.298, 5.062], [14.285, 2.446, 13.968], [1.74, 11.27, 0.331], [3.214, 3.086, 0.828], [13.042, 11.818, 2.293], [10.602, 10.683, 2.984], [7.528, 10.541, 4.097], [6.503, 14.398, 0.264]]}}, "run_times": ["melt and quench on a learned NEP in LAMMPS, and an anneal on PET-MAD-S 1.6, 6 runs (100 atoms): 822 to 862 s each on 4 vCPUs (Intel Xeon).", "r²SCAN+rVV10 relaxation in VASP, 6 runs (100 atoms): 465 to 1,928 s each on 16 vCPUs (AMD EPYC).", "r²SCAN response to a field in VASP, 3 runs (100 atoms): 2,319 to 4,218 s each on 16 vCPUs (AMD EPYC).", "r²SCAN+rVV10 force constants in VASP, 3 runs (100 atoms): 504 to 1,099 s each on 16 vCPUs (AMD EPYC, Intel Xeon).", "r²SCAN+rVV10 elastic constants in VASP, 6 runs (100 atoms): 1,022 to 1,694 s each on 16 vCPUs (AMD EPYC, Intel Xeon).", "HSE06 levels in VASP, 4 runs (100 atoms): 189 to 341 s each on 16 vCPUs (AMD EPYC, Intel Xeon).", "r²SCAN optical spectrum in VASP, 4 runs (100 atoms): 625 to 763 s each on 16 vCPUs (AMD EPYC).", "r²SCAN response to a field in VASP, with no result: 6,565 s on 16 vCPUs (AMD EPYC)."]}